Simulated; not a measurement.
{"formula": "Y10Mg3Ni", "space_group": "P6_3/mmc", "property": "electric field gradients and quadrupole couplings", "method": {"name": "r²SCAN", "program": "our DFT code", "known_error": "In our tests on 74 crystals, 83 quadrupole couplings of various elements lay typically 10% from the measured ones, and within 25% four times in five, though small ones can be far off."}, "notes": ["The gradients are for atoms at rest. Vzz is the tensor's principal value of largest size. A coupling is the size of eQVzz/h, for the isotope's tabulated quadrupole moment Q (Stone, IAEA, INDC(NDS)-0833, 2021). A site's number counts its element's sites in the structure's order.", "The gradient at Ni is less sure than the known error says. In our repeats of gradients over 0.3 × 10²¹ V/m² that passed our other checks, our DFT code's and VASP's sizes differed by over a quarter at 17 of 48 sites of Ni and 12 of 44 of Ir, against 4% of all others."], "caution": "Some of these results are doubtful; see the notes after them.", "values": {"sites": {"Y1": {"Vzz_1e21_V_per_m2": -1.27, "asymmetry": 0.0}, "Y2": {"Vzz_1e21_V_per_m2": 1.84, "asymmetry": 0.16}, "Y3": {"Vzz_1e21_V_per_m2": -5.05, "asymmetry": 0.26}, "Mg": {"Vzz_1e21_V_per_m2": 0.12, "asymmetry": 0.3, "Vzz_axis": "at right angles to c", "isotope": "25Mg", "quadrupole_coupling_size_MHz": 0.582, "highest_NQR_line_MHz": 0.172}, "Ni": {"Vzz_1e21_V_per_m2": 8.28, "asymmetry": 0.0, "isotope": "61Ni", "quadrupole_coupling_size_MHz": 32.4, "highest_NQR_line_MHz": 16.2}}}, "structure": {"cell": {"a": 9.799, "c": 9.902}, "sites": [["Y", "2a", 0, 0, 0], ["Y", "6h", 0.5443, 0.0886, 0.25], ["Y", "12k", 0.2124, 0.4248, 0.0634], ["Mg", "6h", 0.8878, 0.7756, 0.25], ["Ni", "2c", "1/3", "2/3", 0.25]], "relaxed_in": "r²SCAN", "starting_structure": "a guess, made by putting other elements into another crystal's structure, and relaxing or resizing it with learned potentials"}, "ground_state": {"method": "r²SCAN", "program": "our DFT code", "energy_above_hull_meV_per_atom": 19, "magnetic_order": "none"}, "notes_on_the_results": {"notes": ["At Y1, Y2, Y3 and Ni, a coarser mesh of k-points may change the gradient by up to a quarter, or by 0.04 × 10²¹ V/m² where it is small."]}, "run_times": {"this_property": ["Our DFT code, r²SCAN single point with electric field gradients, 2 runs (28 atoms): 10 s (5×5×5 k-mesh) and 30 s (162 k-points) on 16 vCPUs."]}}